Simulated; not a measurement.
{"subject": "Diffusion of In in place of Ru, with one Ru vacancy, along the Σ3 (111)[1-10] symmetric tilt boundary of RuAl (CsCl type)", "series": ["Vacancies, alone or with a guest, diffusing along the Σ3 (111)[1-10] symmetric tilt boundary of RuAl (CsCl type), in which the moving element changes", "Diffusion of In in place of Ru, with one Ru vacancy, along grain boundaries of RuAl (CsCl type), in which the boundary changes"], "method": "Plane-wave PAW r²SCAN, at a cutoff of 450 eV, with no spin–orbit coupling, zero-point energy, tunnelling or entropy. The periodic cell has 112 sites and one defect, 8.4 Å from its images. Its size is fixed, as are the atoms at its second boundary, 12.5 Å away. The perfect crystal's cell has 128 sites, and meshes that are about as dense. A learned potential proposed the defect's forms and the hops between them, some of several atoms at once, within about 4.5 Å of the boundary. An optimiser of ours then relaxed on r²SCAN's forces the forms that might be lowest, and the forms and saddles of the lowest routes, aiming at 0.03 eV/Å, on 6 k-points and with a Gaussian smearing of 0.25 eV. Those runs had no spin. It passed by those of the host's hops that the potential, corrected by the case's DFT results, put about 0.3 eV or more under their route's top. Hops in which atoms pass from site to site in a ring round the cell, or that take an antisite about half its width from the rest of the defect, were left out. Each relaxed hop was traced from end to end, in steps that move no atom by more than about 1 Å, so a short one may have no points but its ends and its top. No frequencies were calculated. Each energy is a single point on 39 k-points, with a search for lower electronic states, extrapolated from a smearing of 0.15 eV. There the program solves a few k-points and interpolates to the rest, and the search's trials take a coarser mesh. The other methods are such single points on r²SCAN's deciding structures, on 39 k-points, scaled to their own volume of RuAl: PBEsol (360 eV, lengths × 0.9975) and RPBE (360 eV, lengths × 1.0131). Lengths, charges and moments are r²SCAN's. A route is a chain of hops that carries In on without end, at least partly along the named direction, and its migration barrier is its highest point over that defect's lowest form. A guest and its vacancy or extra atom travel together, within about half the cell's width, so routes on which they part are left out. Of the host's atoms only Ru was sent from site to site, so forms and routes with antisites weren't sought, though any that turned up count. They could raise or lower the barrier. Each migration barrier counts from the lowest state in its own cell, so where the boundary binds the mover it can have a higher one than the crystal and still carry more.", "known_errors": "In random cases without a gap, a second search, twice as hard and on another potential, changed the easiest direction's value by 0.03 eV on average (2% of the mean value), and by over 0.1 eV in 4 of 32, and the other direction's by 0.02 eV on average (1% of the mean value), and by over 0.1 eV in 3 of 32. In tests, mostly of metals' grain boundaries, a new search in a cell of about twice the area changed the easiest direction's value by 0.15 eV on average (8% of the mean value), and by over 0.1 eV in 7 of 12, and the other direction's by 0.13 eV on average (6% of the mean value), and by over 0.1 eV in 3 of 11. One ordered boundary or interface at 0 K isn't a real one, which is more disordered and has many routes. ", "lab_check": "Too few measurements could be compared to pass or fail our migration barriers in conducting compounds. The mean error of r²SCAN was 1.56 eV for 3 loosely measured activation energies of guests in films of TiN (205% of their size, with all of ours too high). Such measurements disagree widely, and a film may have open gaps between its grains.", "clean_boundary": {"method": "r²SCAN", "crystal": "CsCl type", "sigma": 3, "disorientation_deg": 60.0, "energy_J_m2": 1.557, "excess_volume_A": 0.43, "roomiest_hole_radius_A": 2.08, "roomiest_hole_radius_in_the_bulk_A": 1.67, "repeat_in_coincidence_cells": 1, "found_by": "A search of 1,140 trials on interatomic potentials, ranked by the learned PET-MAD, varied the grains' slide, the boundary's number of atoms and its repeat, at the crystal's composition. r²SCAN relaxed the lowest candidates, and this is the lowest of those that ended soundly, or the simplest that ties with it."}, "doubts": ["Some of these results are doubtful; see the notes after them."], "in_the_perfect_crystal": [{"defect": "In in place of Ru, with one Ru vacancy", "searched": {"PET-MAD": {"starts": 20, "forms": 5, "paths": 8}, "r²SCAN": {"forms": 6, "paths": 4, "further_tops_looked_at": 1}}, "forms": [{"form": "A", "In": {"neighbours_A": {"Al": [2.77, 2.77, 2.77, 2.77, 2.77, 2.77, 2.77, 2.77], "Ru": [2.88, 2.88, 2.9, 2.9, 2.9, 2.9]}, "next_atom_beyond_those_A": 4.23, "Voronoi_volume_A3": 15.0, "from_the_nearest_Ru_site_A": 0.0, "Bader_charge_e": -0.23}, "emptiest_Ru_site_before_it_was_emptied": {"neighbours_A": {"Al": [2.58, 2.58, 2.58, 2.58, 2.58, 2.58, 2.58, 2.58], "Ru": [2.98, 2.98, 2.98, 2.98, 2.98, 2.98]}, "next_atom_beyond_those_A": 4.22, "Voronoi_volume_A3": 13.3}, "nearest_atom_to_that_site_now_A": 2.57, "In_to_that_A": 5.97, "over_the_lowest_form_eV": {"r²SCAN": 0.0}}, {"form": "B", "In": {"neighbours_A": {"Al": [2.75, 2.75, 2.75, 2.75, 2.8, 2.8, 2.8, 2.8], "Ru": [2.86, 2.88, 2.88, 2.88, 2.88]}, "next_atom_beyond_those_A": 4.19, "Voronoi_volume_A3": 15.5, "from_the_nearest_Ru_site_A": 0.06, "Bader_charge_e": -0.36}, "emptiest_Ru_site_before_it_was_emptied": {"neighbours_A": {"Al": [2.58, 2.58, 2.58, 2.58, 2.58, 2.58, 2.58, 2.58], "Ru": [2.98, 2.98, 2.98, 2.98, 2.98, 2.98]}, "next_atom_beyond_those_A": 4.22, "Voronoi_volume_A3": 13.3}, "nearest_atom_to_that_site_now_A": 2.61, "In_to_that_A": 3.04, "over_the_lowest_form_eV": {"r²SCAN": 0.04}}, {"form": "C", "In": {"neighbours_A": {"Al": [2.76, 2.76, 2.76, 2.78, 2.78, 2.78, 2.8, 2.85], "Ru": [2.88, 2.88, 2.89, 2.93, 2.93, 2.93]}, "next_atom_beyond_those_A": 4.22, "Voronoi_volume_A3": 15.2, "from_the_nearest_Ru_site_A": 0.04, "Bader_charge_e": -0.31}, "emptiest_Ru_site_before_it_was_emptied": {"neighbours_A": {"Al": [2.58, 2.58, 2.58, 2.58, 2.58, 2.58, 2.58, 2.58], "Ru": [2.98, 2.98, 2.98, 2.98, 2.98, 2.98]}, "next_atom_beyond_those_A": 4.22, "Voronoi_volume_A3": 13.3}, "nearest_atom_to_that_site_now_A": 2.28, "In_to_that_A": 5.13, "over_the_lowest_form_eV": {"r²SCAN": 0.11}}, {"form": "D", "In": {"neighbours_A": {"Al": [2.77, 2.77, 2.77, 2.77, 2.77, 2.77, 2.78, 2.78], "Ru": [2.89, 2.89, 2.91, 2.91, 2.91, 2.92]}, "next_atom_beyond_those_A": 4.22, "Voronoi_volume_A3": 15.0, "from_the_nearest_Ru_site_A": 0.0, "Bader_charge_e": -0.31}, "emptiest_Ru_site_before_it_was_emptied": {"neighbours_A": {"Al": [2.58, 2.58, 2.58, 2.58, 2.58, 2.58, 2.58, 2.58], "Ru": [2.98, 2.98, 2.98, 2.98, 2.98, 2.98]}, "next_atom_beyond_those_A": 4.22, "Voronoi_volume_A3": 13.3}, "nearest_atom_to_that_site_now_A": 2.52, "In_to_that_A": 4.21, "over_the_lowest_form_eV": {"r²SCAN": 0.18}}], "main_hops": [{"hop": 1, "between_forms": ["B", "B"], "atoms_that_move_A": [["In", 3.1]], "In_at_the_top": {"neighbours_A": {"Al": [2.54, 2.54, 2.54, 2.54]}, "next_atom_beyond_those_A": 3.26, "Voronoi_volume_A3": 19.4, "Bader_charge_e": -0.45, "moment_muB": 0.01}, "top_over_its_two_ends_eV": {"r²SCAN": [1.92, 1.92]}, "top_over_the_lowest_form_eV": {"r²SCAN": 1.96}}, {"hop": 2, "between_forms": ["one that isn't listed", "D"], "atoms_that_move_A": [["Ru", 2.94]], "Ru_at_the_top": {"neighbours_A": {"Al": [2.38, 2.38, 2.38, 2.38]}, "next_atom_beyond_those_A": 3.27, "Voronoi_volume_A3": 17.6, "Bader_charge_e": -1.58}, "top_over_the_lowest_form_eV": {"r²SCAN": 2.22}}, {"hop": 3, "between_forms": ["B", "D"], "atoms_that_move_A": [["Ru", 2.95]], "Ru_at_the_top": {"neighbours_A": {"Al": [2.38, 2.38, 2.39, 2.39]}, "next_atom_beyond_those_A": 3.26, "Voronoi_volume_A3": 17.9, "Bader_charge_e": -1.61}, "top_over_its_two_ends_eV": {"r²SCAN": [2.3, 2.16]}, "top_over_the_lowest_form_eV": {"r²SCAN": 2.34}}], "lowest_route_in_any_direction": {"hops_in_a_repeat": 9, "repeat_A": 2.98, "highest_hop": 3, "migration_barrier_eV": {"r²SCAN": 2.34, "PBEsol": 2.47, "RPBE": 2.2}}}], "at_the_boundary": [{"defect": "In in place of Ru, with one Ru vacancy", "searched": {"PET-MAD": {"starts": 50, "forms": 27, "paths": 66}, "r²SCAN": {"forms": 11, "paths": 8, "further_tops_looked_at": 5}}, "forms": [{"form": "A", "In": {"height_A": 0.84, "neighbours_A": {"Al": [2.81, 2.81, 2.81, 2.83, 2.83, 2.84, 2.9], "Ru": [2.96, 2.96, 2.96]}, "next_atom_beyond_those_A": 3.64, "Voronoi_volume_A3": 19.3, "from_the_nearest_Ru_site_A": 0.32, "Bader_charge_e": -0.43}, "emptiest_Ru_site_before_it_was_emptied": {"height_A": 1.16, "neighbours_A": {"Ru": [2.32, 2.83, 2.83, 2.83], "Al": [2.56, 2.56, 2.56, 2.6, 2.7, 2.7, 2.7]}, "next_atom_beyond_those_A": 3.96, "Voronoi_volume_A3": 13.6}, "nearest_atom_to_that_site_now_A": 2.0, "In_to_that_A": 2.0, "over_the_lowest_form_eV": {"r²SCAN": 0.0}}, {"form": "B", "In": {"height_A": 0.09, "neighbours_A": {"Ru": [2.67, 2.68, 2.72, 2.75, 2.81, 2.82], "Al": [2.78, 2.98, 3.05, 3.15, 3.15, 3.15, 3.3]}, "next_atom_beyond_those_A": 4.12, "Voronoi_volume_A3": 17.5, "from_the_nearest_Ru_site_A": 2.52, "Bader_charge_e": 0.36}, "antisites": ["Al on Ru, 4.8 Å from the empty site", "In on Al, 2.7 Å from the empty site"], "element_of_the_empty_site": "Ru", "emptiest_Ru_site_before_it_was_emptied": {"height_A": 1.16, "neighbours_A": {"Ru": [2.32, 2.83, 2.83, 2.83], "Al": [2.56, 2.56, 2.56, 2.6, 2.7, 2.7, 2.7]}, "next_atom_beyond_those_A": 3.96, "Voronoi_volume_A3": 13.6}, "nearest_atom_to_that_site_now_A": 0.08, "In_to_that_A": 2.74, "host_atoms_well_off_their_sites": 1, "over_the_lowest_form_eV": {"r²SCAN": 0.41}}, {"form": "C", "In": {"height_A": 1.19, "neighbours_A": {"Ru": [2.53, 2.76, 2.77, 2.77], "Al": [2.64, 2.7, 2.71, 2.71, 2.77, 2.77, 2.78]}, "next_atom_beyond_those_A": 3.98, "Voronoi_volume_A3": 14.9, "from_the_nearest_Ru_site_A": 0.04, "Bader_charge_e": -0.4}, "emptiest_Ru_site_before_it_was_emptied": {"height_A": 1.16, "neighbours_A": {"Ru": [2.32, 2.83, 2.83, 2.83], "Al": [2.56, 2.56, 2.56, 2.6, 2.7, 2.7, 2.7]}, "next_atom_beyond_those_A": 3.96, "Voronoi_volume_A3": 13.6}, "nearest_atom_to_that_site_now_A": 1.88, "In_to_that_A": 4.22, "over_the_lowest_form_eV": {"r²SCAN": 1.13}}, {"form": "D", "In": {"height_A": 0.91, "neighbours_A": {"Ru": [2.51, 2.74, 2.99, 3.0], "Al": [2.72, 2.75, 2.82, 2.88, 3.09, 3.12, 3.12]}, "next_atom_beyond_those_A": 3.6, "Voronoi_volume_A3": 18.6, "from_the_nearest_Ru_site_A": 0.39, "Bader_charge_e": 0.03}, "emptiest_Ru_site_before_it_was_emptied": {"height_A": 1.16, "neighbours_A": {"Ru": [2.32, 2.83, 2.83, 2.83], "Al": [2.56, 2.56, 2.56, 2.6, 2.7, 2.7, 2.7]}, "next_atom_beyond_those_A": 3.96, "Voronoi_volume_A3": 13.6}, "nearest_atom_to_that_site_now_A": 2.31, "In_to_that_A": 3.99, "host_atoms_well_off_their_sites": 1, "over_the_lowest_form_eV": {"r²SCAN": 1.64}}], "main_hops": [{"hop": 1, "between_forms": ["B", "D"], "atoms_that_move_A": [["Al", 2.47], ["In", 2.28], ["Ru", 2.13]], "In_at_the_top": {"height_A": 0.04, "neighbours_A": {"Ru": [2.62, 2.96, 3.05], "Al": [2.72, 2.8, 2.89, 3.08, 3.12, 3.2]}, "next_atom_beyond_those_A": 3.36, "Voronoi_volume_A3": 20.2, "Bader_charge_e": 0.19}, "top_over_its_two_ends_eV": {"r²SCAN": [1.79, 0.56]}, "top_over_the_lowest_form_eV": {"r²SCAN": 2.2}}, {"hop": 2, "between_forms": ["D", "C"], "atoms_that_move_A": [["Ru", 2.33]], "Ru_at_the_top": {"height_A": 0.77, "neighbours_A": {"Al": [2.29, 2.49, 2.53], "In": [2.47]}, "next_atom_beyond_those_A": 2.82, "Voronoi_volume_A3": 15.3, "Bader_charge_e": -1.83}, "top_over_its_two_ends_eV": {"r²SCAN": [0.87, 1.39]}, "top_over_the_lowest_form_eV": {"r²SCAN": 2.51}}], "lowest_route_along_[1-10]": {"hops_in_a_repeat": 9, "repeat_A": {"[1-10]": 2.11, "[11-2]": 3.65}, "highest_hop": 2, "migration_barrier_eV": {"r²SCAN": 2.51, "PBEsol": 2.46, "RPBE": 2.33}}, "lowest_route_along_[11-2]": {"hops_in_a_repeat": 9, "repeat_A": {"[1-10]": 2.11, "[11-2]": 3.65}, "highest_hop": 2, "migration_barrier_eV": {"r²SCAN": 2.51, "PBEsol": 2.46, "RPBE": 2.33}}}], "result": {"in the perfect crystal": {"migration_barrier_eV": {"r²SCAN": 2.34, "PBEsol": 2.47, "RPBE": 2.2}}, "along [1-10]": {"migration_barrier_eV": {"r²SCAN": 2.51, "PBEsol": 2.46, "RPBE": 2.33}}, "along [11-2]": {"migration_barrier_eV": {"r²SCAN": 2.51, "PBEsol": 2.46, "RPBE": 2.33}}, "segregation_energy_eV_negative_if_bound": {"r²SCAN": -1.25, "PBEsol": -1.43, "RPBE": -1.29}, "easiest_top_over_the_lowest_state_in_the_perfect_crystal_eV": {"r²SCAN": 1.26, "PBEsol": 1.03, "RPBE": 1.04}, "easiest_direction_less_the_perfect_crystal_eV": {"r²SCAN": 0.17, "PBEsol": -0.01, "RPBE": 0.14}, "agreement": "In r²SCAN and RPBE the migration barrier is higher along the boundary. In PBEsol the difference is within 0.05 eV of zero. They span 0.18 eV, or 106% of the largest.", "with_the_segregation_energy_counted": {"about": "That difference plus the segregation energy is the change in the activation energy of the flux that this defect carries, while it's dilute and in equilibrium with the perfect crystal. A strongly bound one soon fills its sites, and then gains less. Another defect may carry more.", "easiest_direction_less_the_perfect_crystal_eV": {"r²SCAN": -1.08, "PBEsol": -1.44, "RPBE": -1.15}, "agreement": "The methods agree on the sign. In r²SCAN, PBEsol and RPBE that flux has a lower activation energy along the boundary. They span 0.36 eV, or 25% of the largest."}, "log10_rates": {"about": "The common logarithm of (kT/h) exp(−E/kT), per second, with that migration barrier as E. The prefactor is assumed, and entropies and correlation are left out, so it may be off by a few powers of ten. It's for a defect that is already there.", "at_100_C": {"easiest direction": {"r²SCAN": -21.0, "PBEsol": -20.3, "RPBE": -18.6, "spread": 2.4}, "perfect crystal": {"r²SCAN": -18.7, "PBEsol": -20.5, "RPBE": -16.8, "spread": 3.7}}, "at_400_C": {"easiest direction": {"r²SCAN": -5.6, "PBEsol": -5.3, "RPBE": -4.3, "spread": 1.3}, "perfect crystal": {"r²SCAN": -4.4, "PBEsol": -5.3, "RPBE": -3.3, "spread": 2.0}}}}, "structures": {"of": "In in place of Ru, with one Ru vacancy, at the boundary, relaxed in r²SCAN", "cell_A": [[8.4373, 0.0, 0.0], [4.2186, 7.3069, 0.0], [0.0, 0.0, 24.9677]], "boundary_at_z_A": 12.48, "symbols": "Al Al Al Al Al Al Al Al Al Al Al Al Ru Ru Ru Ru Ru Ru Ru Ru Al Al Al Al Al Al Al Al Al Al Al Al Al Al Al Al Al Al Al Al Al Al Al Al Al Al Al Al Al Al Al Al Al Al Al Al Al Al Al Al Al Al Al Al Ru Ru Ru Ru Ru Ru Ru Ru Ru Ru Ru Ru Ru Ru Ru Ru Ru Ru Ru Ru Ru Ru Ru Ru Ru Ru Ru Ru Ru Ru Ru Ru Ru Ru Ru Ru Ru Ru Ru Ru Ru Ru Ru Ru Ru Ru In", "lowest_form_A": [[4.22, 1.22, 0.0], [2.11, 2.44, 1.96], [2.11, 2.44, 23.01], [6.33, 4.87, 0.0], [4.22, 6.09, 1.96], [4.22, 6.09, 23.01], [8.44, 1.22, 0.0], [6.33, 2.44, 1.96], [6.33, 2.44, 23.01], [10.55, 4.87, 0.0], [8.44, 6.09, 1.96], [8.44, 6.09, 23.01], [2.11, 0.0, 1.16], [2.11, 0.0, 23.81], [4.22, 3.65, 1.16], [4.22, 3.65, 23.81], [6.33, 0.0, 1.16], [6.33, 0.0, 23.81], [8.44, 3.65, 1.16], [8.44, 3.65, 23.81], [2.11, -0.0, 3.75], [4.22, 1.22, 5.35], [2.11, 2.44, 7.12], [2.11, 0.0, 8.75], [4.31, 1.27, 10.44], [2.11, 2.69, 12.55], [4.12, 1.16, 14.44], [2.11, 0.0, 16.09], [2.11, 2.43, 17.86], [4.22, 1.22, 19.6], [2.11, -0.0, 21.2], [4.22, 3.65, 3.75], [6.33, 4.87, 5.35], [4.22, 6.09, 7.12], [4.21, 3.66, 8.75], [6.33, 4.77, 10.44], [4.0, 5.97, 12.55], [6.33, 4.98, 14.45], [4.23, 3.65, 16.27], [4.22, 6.09, 17.86], [6.33, 4.87, 19.6], [4.22, 3.65, 21.22], [6.33, -0.0, 3.75], [8.43, 1.22, 5.35], [6.33, 2.44, 7.09], [6.33, -0.0, 8.75], [8.35, 1.27, 10.44], [6.33, 2.44, 12.38], [8.53, 1.16, 14.45], [6.33, 0.01, 16.27], [6.33, 2.44, 17.84], [8.44, 1.22, 19.6], [6.33, 0.0, 21.22], [8.44, 3.65, 3.75], [10.55, 4.87, 5.36], [8.44, 6.09, 7.12], [8.44, 3.66, 8.75], [10.55, 4.87, 10.52], [8.66, 5.96, 12.54], [10.55, 4.87, 14.5], [8.43, 3.65, 16.27], [8.43, 6.09, 17.86], [10.55, 4.87, 19.63], [8.43, 3.65, 21.22], [4.22, 1.22, 2.61], [2.11, 2.43, 4.49], [2.11, 0.0, 6.24], [4.2, 1.21, 7.96], [2.11, 2.39, 9.9], [2.11, 2.47, 15.14], [4.2, 1.21, 16.96], [2.11, 0.0, 18.69], [2.11, 2.43, 20.48], [4.22, 1.22, 22.35], [6.33, 4.87, 2.61], [4.22, 6.09, 4.49], [4.21, 3.66, 6.24], [6.33, 4.89, 7.96], [4.26, 6.11, 9.9], [4.23, 3.65, 11.36], [4.27, 3.62, 13.71], [4.19, 6.07, 15.14], [6.33, 4.89, 16.96], [4.22, 3.65, 18.74], [4.22, 6.09, 20.48], [6.33, 4.87, 22.35], [8.44, 1.22, 2.61], [6.33, 2.44, 4.48], [6.33, -0.01, 6.24], [8.45, 1.21, 7.97], [6.33, 2.44, 9.71], [6.33, 0.02, 11.36], [6.33, 0.06, 13.71], [6.33, 2.44, 15.06], [8.45, 1.21, 16.96], [6.33, 0.0, 18.74], [6.33, 2.43, 20.48], [8.44, 1.22, 22.35], [10.55, 4.87, 2.61], [8.44, 6.09, 4.49], [8.44, 3.66, 6.24], [10.55, 4.87, 8.0], [8.4, 6.12, 9.9], [8.43, 3.65, 11.36], [8.38, 3.62, 13.71], [8.47, 6.07, 15.14], [10.55, 4.87, 17.03], [8.44, 3.65, 18.74], [8.43, 6.09, 20.48], [10.55, 4.87, 22.35], [2.11, 0.0, 11.65]], "top_of_the_easiest_route_A": [[4.22, 1.22, 0.0], [2.11, 2.44, 1.96], [2.11, 2.44, 23.01], [6.33, 4.87, 0.0], [4.22, 6.09, 1.96], [4.22, 6.09, 23.01], [8.44, 1.22, 0.0], [6.33, 2.44, 1.96], [6.33, 2.44, 23.01], [10.55, 4.87, 0.0], [8.44, 6.09, 1.96], [8.44, 6.09, 23.01], [2.11, 0.0, 1.16], [2.11, 0.0, 23.81], [4.22, 3.65, 1.16], [4.22, 3.65, 23.81], [6.33, 0.0, 1.16], [6.33, 0.0, 23.81], [8.44, 3.65, 1.16], [8.44, 3.65, 23.81], [2.18, 0.01, 3.77], [4.32, 1.24, 5.28], [2.23, 2.47, 7.1], [2.31, 0.03, 8.91], [4.62, 1.39, 10.17], [2.19, 2.8, 12.51], [4.06, 1.37, 14.26], [1.94, -0.03, 16.32], [1.98, 2.4, 17.86], [4.12, 1.2, 19.58], [2.04, -0.02, 21.24], [4.3, 3.67, 3.77], [6.43, 4.89, 5.38], [4.39, 6.12, 7.14], [4.43, 3.71, 8.84], [6.44, 5.03, 10.63], [3.81, 5.69, 12.53], [6.06, 4.63, 14.45], [4.01, 3.63, 16.11], [4.08, 6.06, 17.86], [6.22, 4.84, 19.6], [4.14, 3.64, 21.2], [6.4, 0.01, 3.74], [8.55, 1.23, 5.38], [6.51, 2.48, 7.12], [6.51, 0.03, 8.7], [8.83, 1.12, 10.66], [6.31, 2.4, 12.54], [8.11, 1.26, 14.59], [6.13, -0.05, 16.23], [6.17, 2.41, 17.88], [8.32, 1.2, 19.64], [6.25, -0.02, 21.22], [8.51, 3.67, 3.73], [10.66, 4.89, 5.34], [8.58, 6.09, 7.11], [8.67, 3.72, 8.67], [10.7, 4.85, 10.48], [8.62, 5.88, 12.42], [10.35, 4.85, 14.52], [8.25, 3.65, 16.22], [8.28, 6.08, 17.83], [10.44, 4.85, 19.62], [8.36, 3.64, 21.21], [4.25, 1.22, 2.61], [2.19, 2.45, 4.49], [2.24, 0.02, 6.28], [4.37, 1.26, 7.84], [2.29, 2.48, 9.75], [3.13, 0.6, 11.71], [1.88, 2.36, 15.12], [4.05, 1.2, 16.91], [1.98, -0.02, 18.76], [2.02, 2.42, 20.48], [4.19, 1.21, 22.35], [6.35, 4.88, 2.62], [4.31, 6.11, 4.5], [4.35, 3.67, 6.28], [6.49, 4.92, 8.04], [4.36, 6.12, 9.89], [4.35, 3.56, 11.42], [4.04, 6.08, 15.1], [6.14, 4.84, 16.96], [4.08, 3.64, 18.7], [4.13, 6.07, 20.48], [6.3, 4.86, 22.35], [8.47, 1.22, 2.62], [6.42, 2.46, 4.49], [6.45, 0.03, 6.23], [8.62, 1.22, 8.03], [6.72, 2.5, 9.85], [6.44, 0.05, 11.28], [6.13, -0.02, 13.63], [6.11, 2.37, 15.23], [8.28, 1.19, 17.05], [6.2, -0.03, 18.73], [6.23, 2.42, 20.48], [8.4, 1.21, 22.36], [10.58, 4.88, 2.62], [8.52, 6.1, 4.49], [8.56, 3.68, 6.21], [10.74, 4.91, 7.95], [8.65, 6.11, 9.79], [8.5, 3.62, 11.24], [8.3, 3.62, 13.62], [8.17, 6.08, 15.06], [10.39, 4.84, 16.99], [8.32, 3.64, 18.72], [8.34, 6.08, 20.47], [10.52, 4.86, 22.36], [1.74, -0.11, 13.62]]}, "notes_on_the_results": {"doubts": ["For In in place of Ru, with one Ru vacancy, at the boundary: at its highest point in either direction the two sides have sheared by 0.4 Å, which one defect couldn't do to a wide boundary, so that barrier may depend on the cell's width.", "For In in place of Ru, with one Ru vacancy, at the boundary: its route along [1-10] passes a form with an atom on another element's site, and such routes weren't sought systematically.", "For In in place of Ru, with one Ru vacancy, at the boundary: its route along [11-2] passes a form with an atom on another element's site, and such routes weren't sought systematically."]}, "run_times": ["search for forms and paths on the learned potential PET-MAD, 3 runs (111 atoms): 37 to 613 s each on 16 vCPUs (AMD EPYC, AMD EPYC 9755).", "force constants on the learned potential PET-MAD, from which DFT's optimiser starts, 6 runs (111 atoms): 30 to 143 s each on 8 vCPUs (AMD EPYC, AMD EPYC 9755, Intel Xeon).", "r²SCAN relaxations of forms, paths and saddles in the DFT code, 11 runs (111 atoms): 9 to 62 s each on one H100.", "search for forms and paths on the learned potential PET-MAD, 16 runs (111 to 127 atoms): 2 to 207 s each on 8 vCPUs (AMD EPYC, AMD EPYC 9755, Intel Xeon).", "r²SCAN single point, with a search for lower electronic states, in the DFT code, 7 runs (111 to 112 atoms): 464 to 1,277 s each on 8 vCPUs (AMD EPYC, AMD EPYC 9755).", "PBEsol stresses of the perfect crystal, for its lattice, in the DFT code (2 atoms): 5 s on 16 vCPUs (AMD EPYC).", "PBEsol single point, with a search for lower electronic states, in the DFT code, 3 runs (111 to 112 atoms): 267 to 413 s each on 8 vCPUs (AMD EPYC, AMD EPYC 9755).", "RPBE stresses of the perfect crystal, for its lattice, in the DFT code (2 atoms): 5 s on 16 vCPUs (AMD EPYC).", "RPBE single point, with a search for lower electronic states, in the DFT code, 3 runs (111 to 112 atoms): 218 to 360 s each on 8 vCPUs (AMD EPYC, AMD EPYC 9755).", "r²SCAN relaxations of forms, paths and saddles in the DFT code, 10 runs (127 atoms): 168 to 500 s each on 8 vCPUs (AMD EPYC 9755).", "r²SCAN single point, with a search for lower electronic states, in the DFT code, 7 runs (127 atoms): 33 to 66 s each on one H100.", "PBEsol single point, with a search for lower electronic states, in the DFT code, 3 runs (127 atoms): 18 s each on one H100.", "RPBE single point, with a search for lower electronic states, in the DFT code, 3 runs (127 atoms): 18 to 20 s each on one H100.", "r²SCAN single point, with a search for lower electronic states, in the DFT code (128 atoms): 28 s on one H200.", "PBEsol single point, with a search for lower electronic states, in the DFT code (128 atoms): 17 s on one H200.", "RPBE single point, with a search for lower electronic states, in the DFT code (128 atoms): 17 s on one H200."]}